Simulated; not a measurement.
{"formula": "KCu2Cl4", "space_group": "Fddd", "property": "band gap", "method": {"name": "HSE06, without phonons or spin–orbit coupling", "program": "The DFT code, with its own PAW data", "known_error": "In our tests on 44 magnetic insulators of 3d metals, HSE06 missed the measured gap, mostly an edge of absorption, by 0.7 eV on average, and was usually too wide."}, "notes": ["The remaining notes are on the crystal's structure and ground state.", "r²SCAN binds monovalent Cu in halides too weakly against divalent Cu and the metal, by 0.3 to 0.5 eV for each Cu atom in our tests against measurement. So it makes the real CuCl, CuBr and CuI unstable, and halides with less Cu too stable.", "Without a U, r²SCAN+rVV10 can turn an insulating oxide or halide with moments into a metal.", "r²SCAN+rVV10 can give a metal moments that are too large, or that the real one lacks, and can choose the wrong order."], "caution": "The crystal's structure or ground state is in some doubt; see the notes after the results.", "values": {"band_gap_eV": 0.19, "gap_type": null, "least_direct_gap_eV": null, "sizes_of_the_largest_moments_within_atomic_spheres_μB": {"Cu": 0.64}}, "structure": {"origin_choice": 2, "cell": {"a": 8.094, "b": 10.673, "c": 15.406}, "sites": [["K", "8a", 0.125, 0.125, 0.125], ["Cu", "16d", 0.5, 0.5, 0.5], ["Cl", "32h", 0.0315, 0.2868, 0.9736]], "relaxed_in": "r²SCAN+rVV10", "starting_structure": "a calculated one from the Alexandria database"}, "ground_state": {"method": "r²SCAN+rVV10", "program": "dft", "energy_above_hull_meV_per_atom": 62, "band_gap_eV": 0.0, "magnetic_order": "ferromagnetic", "kind_of_order_is_decided_in_this_method": false}, "notes_on_the_results": {"notes": ["By itself the majority spin has a gap of 3.26 eV, and the minority spin one of 0.19.", "The band edges were sought over the whole zone, but the least direct gap wasn't.", "HSE06's state is the lowest that the DFT code found in a search among other orbitals, spin states and valences, in the ground state's cell and magnetic order.", "It lies 5.0 meV per atom below the state that HSE06 reaches without a search, which has no gap.", "Atoms of Cu whose moments are alike in size in r²SCAN+rVV10, at about 0.34 μB, have from 0.01 to 0.64 μB in it.", "Its electrons have less symmetry than the structure, which wasn't relaxed in that state.", "A distortion would probably widen the gap.", "The search can miss a lower state, and doesn't try orders of the charges or orbitals that need a larger cell.", "The gap is from a k-mesh of 63 points, and changes by under 1% on one of 160.", "The remaining notes are on the crystal's structure and ground state.", "The magnetic order is undecided, since the lowest states are too close to rank with confidence."]}, "run_times": {"this_property": ["HSE06 single point (14 atoms, 63 k-points, spin-polarised): 54 s on 16 vCPUs (Intel Xeon).", "HSE06 search for a lower state of the electrons (14 atoms, 63 k-points, spin-polarised): 13 min on 16 vCPUs (Intel Xeon).", "HSE06 single point with a search for the band edges (14 atoms, 63 k-points, spin-polarised): 27 s on 16 vCPUs (Intel Xeon).", "HSE06 single point with a search for the band edges, on a denser k-mesh (14 atoms, 160 k-points, spin-polarised): 99 s on 16 vCPUs (Intel Xeon).", "Together these used 4.2 vCPU-hours."]}}